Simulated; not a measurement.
{"formula": "NbIr4Zn3", "space_group": "P4/mmm", "property": "relaxed structure and formation energy", "method": {"name": "r²SCAN", "program": "our DFT code", "known_error": "On alloys and other crystals with few anions or none in our tests, it missed measured formation enthalpies by 0.05 eV per atom and volumes by 1.5% on average. Its competing phases and elements may have used any of our builds. Put on one zero, their energies agreed within 0.13 meV per atom in nine of ten, but about one magnetic run in fifty ended in another state."}, "notes": ["A learned potential took the relaxation's first steps, and DFT finished it. No distortion of lower symmetry was looked for, except any that an order of spins or orbitals brings, so the crystal may be unstable against one.", "The values with spin–orbit coupling rest on a further run, with no atom moved. All the others leave it out. In our tests on six compounds, our DFT code and VASP differed by 0.01 eV per atom on average in the coupling's effect on the formation energy.", "The hull is built from a list of measured and predicted phases of these elements, in the same method. Most of those were relaxed by a learned potential and then loosely by DFT, which in a few left the potential's cell as it was.", "In our tests the cohesive energies of 22 transition metals missed by 0.4 eV per atom on average, and a compound carries its elements' errors in proportion.", "The states at the Fermi level are averaged over about 0.1 eV.", "A label such as Zn1 counts that element's sites, in the structure's order.", "The formation energy is relative to bcc Nb, fcc Ir and hcp Zn.", "Our list of phases has no other structure of this formula, so none was compared."], "structure": {"cell": {"a": 4.296, "c": 6.142}, "sites": [["Nb", "1a", 0, 0, 0], ["Ir", "4i", 0, 0.5, 0.2559], ["Zn", "1b", 0, 0, 0.5], ["Zn", "1c", 0.5, 0.5, 0], ["Zn", "1d", 0.5, 0.5, 0.5]], "relaxed_in": "r²SCAN", "before_relaxation": {"source": "a calculated one from the Alexandria database", "space_group": "P4/mmm", "cell": {"a": 4.357, "c": 6.16}, "sites": [["Nb", "1a", 0, 0, 0], ["Ir", "4i", 0, 0.5, 0.2548], ["Zn", "1b", 0, 0, 0.5], ["Zn", "1c", 0.5, 0.5, 0], ["Zn", "1d", 0.5, 0.5, 0.5]]}}, "values": {"formation_energy_eV_per_atom": -0.433, "energy_above_hull_meV_per_atom": 50, "cohesive_energy_eV_per_atom": 5.35, "band_gap_eV": 0.0, "states_at_fermi_level_per_eV_per_atom": 0.21, "unenhanced_sommerfeld_coefficient_mJ_per_K2_per_mol_of_atoms": 0.48, "density_g_per_cm3": 15.5, "volume_Å3_per_atom": 14.17, "magnetic_order": "none", "formation_energy_with_spin_orbit_eV_per_atom": -0.411, "band_gap_with_spin_orbit_eV": 0.0, "states_at_fermi_level_with_spin_orbit_per_eV_per_atom": 0.21, "dimensions_of_bonding": 3, "is_polar": false, "nearest_neighbours_Å": {"Ir–Zn": 2.62, "Nb–Ir": 2.66}, "neighbours": {"Nb": "8 Ir at 2.66 Å and 6 Zn (4 at 3.04 and 2 at 3.07 Å)", "Ir": "6 Zn (4 at 2.62 and 2 at 2.66 Å), 2 Nb at 2.66 Å and 5 Ir (1 at 3.00 and 4 at 3.04 Å)", "Zn1": "8 Ir at 2.62 Å, 4 Zn at 3.04 Å and 2 Nb at 3.07 Å", "Zn2": "8 Ir at 2.66 Å, 4 Nb at 3.04 Å and 2 Zn at 3.07 Å", "Zn3": "8 Ir at 2.62 Å and 6 Zn (4 at 3.04 and 2 at 3.07 Å)"}, "lowest_mixture_of_other_formulas": [{"formula": "Ir4Zn9", "space_group": "I4/mmm", "share_of_atoms": 0.5, "formation_energy_eV_per_atom": -0.305, "structure_is_from": "our own calculations"}, {"formula": "NbIr3", "space_group": "P6_3/mmc", "share_of_atoms": 0.385, "formation_energy_eV_per_atom": -0.687, "structure_is_by_analogy": true}, {"formula": "NbIr2Zn", "space_group": "I4/mmm", "share_of_atoms": 0.115, "formation_energy_eV_per_atom": -0.572, "structure_is_from": "Alexandria"}], "energy_above_that_mixture_meV_per_atom": 50}, "notes_on_the_results": {"notes": ["The NbIr₃ in the mixture lies 9 meV per atom below a measured form, which is in space group Pm-3m (COD 1538111).", "No lower state came from starting with parallel spins."]}, "run_times": {"relaxation_and_ground_state": ["The learned potential PET-MAD, first guess at the structure, which DFT may not use (8 atoms): 16 s on 4 vCPUs (AMD EPYC).", "Our DFT code, r²SCAN single point, 5 runs (8 atoms): from 8 s (72 k-points, spin-polarised) to 22 s (256 k-points, spin-polarised, light settings) on 4 vCPUs (Intel Xeon), summing to 80 s.", "Our DFT code, r²SCAN relaxation (8 atoms, 360 k-points, 6 steps): 13 s on 4 vCPUs (AMD EPYC).", "Our DFT code, r²SCAN relaxation (8 atoms, 768 k-points, 4 steps): 13 s on 16 vCPUs (Intel Xeon).", "Our DFT code, r²SCAN single point with band energies (8 atoms, 392 k-points, bands at 193 k-points): 30 s on 4 vCPUs (Intel Xeon).", "Our DFT code, r²SCAN single point with density of states (8 atoms, 245 k-points, 1,960-point k-mesh for the density of states): 13 s on 4 vCPUs (Intel Xeon).", "Our DFT code, r²SCAN+SOC single point with density of states (8 atoms, 245 k-points, 1,960-point k-mesh for the density of states): 14 s on 16 vCPUs (AMD EPYC).", "Together these used 17 vCPU-minutes."]}}